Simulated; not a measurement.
{"formula": "LiCu2UCl8", "space_group": "P-1", "property": "magnetic ground state among collinear orders", "method": {"name": "r²SCAN+U (U = 1 eV on uranium)", "program": "dft", "known_error": "On oxides and halides of Ce and uranium we have tested it on only two measured magnets, which are too few to give its error."}, "notes": ["The moments are spins alone, and a site's is that within a sphere whose radius is about 0.4 of its atom's shortest bond.", "A label such as Cl1 counts that element's sites, in the structure's order.", "The values with spin–orbit coupling rest on a further run, with no atom moved and the spins started along c. All the others leave it out. A small change in an actinide's spin doesn't show that the coupling matters little.", "r²SCAN binds monovalent Cu in halides too weakly against divalent Cu and the metal, by 0.3 to 0.5 eV for each Cu atom in our tests against measurement. So it makes the real CuCl, CuBr and CuI unstable, and halides with less Cu too stable.", "The moments on uranium are the spins alone, without the orbital moment, which opposes the spin and is usually as large or larger. The real moments on uranium, and their order, may be quite different, or they may vanish."], "caution": "Some of these results are doubtful; see the notes after them.", "values": {"magnetic_order": "ferrimagnetic", "kind_of_order_is_decided_in_this_method": false, "net_moment_μB_per_formula_unit": 1.0, "magnetisation_T": 0.039, "site_moments_μB": {"Cu": -0.37, "U": 1.86, "Cl1": -0.03, "Cl3": -0.09, "Cl4": -0.03}, "with_spin_orbit": {"sizes_of_spin_moments_μB": {"Cu": 0.36, "U": 1.74}, "net_spin_moment_μB_per_formula_unit": 0.91}, "without_it_on_the_same_k_points": {"sizes_of_spin_moments_μB": {"Cu": 0.37, "U": 1.86}, "net_spin_moment_μB_per_formula_unit": 1.0}}, "structure": {"cell": {"a": 6.416, "b": 6.49, "c": 7.715, "alpha": 72.42, "beta": 90.17, "gamma": 79.72}, "sites": [["Li", "1a", 0, 0, 0], ["Cu", "2i", 0.4474, 0.3763, 0.1481], ["U", "1b", 0, 0, 0.5], ["Cl", "2i", 0.1097, 0.2253, 0.698], ["Cl", "2i", 0.1265, 0.2468, 0.1818], ["Cl", "2i", 0.376, 0.7492, 0.0623], ["Cl", "2i", 0.379, 0.7434, 0.566]], "relaxed_in": "r²SCAN+U (U = 1 eV on uranium)", "starting_structure": "a calculated one from the Alexandria database"}, "ground_state": {"method": "r²SCAN+U", "program": "dft", "energy_above_hull_meV_per_atom": 34}, "notes_on_the_results": {"notes": ["By their coarse meshes of k-points, the list's energies can be several meV off.", "The magnetic order is undecided, since the lowest states are too close to rank with confidence. One of them has opposed spins and no net moment, and the values are for another.", "This is the lowest state found from 18 collinear starts. The list's distances and energies, per U, are from rougher runs with fewer k-points, on the structure relaxed from parallel spins. Some spins of a parallel start turned over by themselves, so there is no relaxed parallel state to compare with. The gap depends on the order: in r²SCAN+U and on the same k-points, another state, with opposed spins and no net moment, has a gap that is 0.06 eV wider. The list leaves out further states, from +4.3 up. In the list, the state at +211 is a metal.", "The electrons with a U may settle in several states, and this is the lowest that a search found in this cell.", "The crystal has moments on Cu, which has no U, and in our tests on such compounds the gap in r²SCAN+U was typically a third of HSE06's."]}}